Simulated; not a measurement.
{"material": "amorphous Sn₄₀Zn₃₉In₂₁ oxide", "family": "amorphous oxide semiconductors", "design": {"base": "Zn", "second": "Sn", "second_percent": 40, "third": "In", "third_percent": 21, "fourth": null, "fourth_percent": 0}, "nominal_atomic_percent": {"In": 8.38, "O": 60.08, "Sn": 15.97, "Zn": 15.57}, "method": "One cell of this glass, which learned potentials quenched from the melt and DFT then relaxed. One cell's values scatter about the glass's. Springs kept the hot anions from pairing. So fast a quench leaves more disorder than a real glass has, and the composition may really crystallise or unmix. VASP then calculated the cells in r²SCAN+rVV10 at one k-point, without spin. A cell counts as relaxed if no force is over 0.15 eV/Å. A learned potential proposes how the ions follow a strain or a field, and directions in which it slides are pinned. That can leave one cell's modulus a fifth too high. The moduli are Voigt's averages, an upper bound. Neighbours are counted within 1.32 times the cation's usual distance to its three nearest anions, and their means are over the cations. The mean bond length averages each kind of bond's median. The formation energy is from the elements' crystals and molecules, whose runs had their own cutoff and k-meshes, with no correction. The electrons' responses are plain r²SCAN's. ε∞ is from our DFT code, by perturbation theory on a 3×3×3 mesh, with the cells as VASP had relaxed them. The ions' part of κ is VASP's, with Born charges from a finite field at one k-point. The spectrum is VASP's, of independent electrons on a 3×3×3 mesh, with the empty bands raised by HSE06's shift. Tauc's line is fitted where α is 30,000 to 200,000 per cm, and no gap is given where it ends well below the cells' lowest transitions. The index is at 633 nm, from our DFT code's ε∞, with that spectrum's dispersion.", "check_against_measurements": {"summary": "Against measurements on dense films and bulk glasses of oxides and oxynitrides, this method's mean error, and its root-mean-square error in a change, were: density 1% low and 5% (45 cases); Young's modulus 18% low and 21% (29 cases); index 1% high and 3% (34 cases); dielectric constant κ 3% low and 37% (76 cases); Tauc gap 13% low and 23% (31 cases, and 1 with no value). Over amorphous materials of all sorts, they were 1% high and 2% for 50 bond lengths, and 1% high and 13% for 53 coordination numbers. No formation energy or thermal conductivity was compared. Those cases had ε∞ from VASP's finite field at one k-point, so the index and κ with our DFT code's ε∞ haven't been compared with measurements.", "properties": {"density": {"bar": "met", "least_change_taken_as_resolved": "12%"}, "Young's modulus": {"bar": "missed, with an error in a change of 21% (23% among films), against a bar of 11% and 64% for predicting no change", "least_change_taken_as_resolved": "26%"}, "refractive index": {"bar": "missed, with an error in a change of 4.1% among films, against a bar of 3.5% and 19% for predicting no change", "least_change_taken_as_resolved": "7%"}, "dielectric constant κ": {"bar": "missed, with an error in a change of 37% (45% among films), against a bar of 15% and 90% for predicting no change", "least_change_taken_as_resolved": "57%"}, "mean bond length": {"bar": "missed, with an error in a change of 2.7% among films, against a bar of 2% and 22% for predicting no change", "least_change_taken_as_resolved": "4%"}, "mean coordination number": {"bar": "missed, with an error in a change of 13% (15% among films), against a bar of 10% and 69% for predicting no change", "least_change_taken_as_resolved": "17%"}}}, "atoms_in_the_cell": {"In": 8, "O": 59, "Sn": 16, "Zn": 15}, "density_g_per_cm3": 6.35, "youngs_modulus_gpa": 110.604, "mean_coordination": 5.231, "mean_bond_length_angstrom": 2.067, "formation_energy_ev_per_atom": -1.688, "static_dielectric_constant": 14.774, "refractive_index": 2.162, "bulk_modulus_gpa": 107.281, "shear_modulus_gpa": 41.638, "electronic_dielectric_constant": 4.375, "hse06_gap_between_levels_at_gamma_ev": 1.933, "failures": [], "structure_from_the_learned_potential": {"cubic_cell_side_angstrom": 10.757, "positions_angstrom": {"In": [[6.222, 5.268, 10.331], [2.248, 9.847, 7.132], [10.503, 4.087, 9.481], [10.118, 9.874, 8.746], [9.593, 5.617, 4.285], [1.029, 6.263, 1.868], [2.561, 0.563, 4.422], [5.382, 7.995, 7.774]], "O": [[9.162, 5.634, 9.041], [3.046, 3.44, 1.378], [4.431, 1.276, 10.294], [5.072, 1.62, 2.182], [3.613, 5.138, 3.92], [9.22, 9.68, 4.732], [7.866, 6.841, 3.744], [0.916, 3.308, 6.417], [0.615, 0.712, 5.148], [0.68, 4.658, 3.499], [9.669, 2.58, 8.421], [0.701, 4.531, 0.64], [2.199, 0.166, 2.236], [10.292, 7.107, 3.043], [2.682, 2.66, 3.852], [6.45, 6.275, 8.499], [9.265, 2.116, 5.216], [1.758, 6.295, 5.521], [5.322, 6.755, 0.715], [4.871, 7.545, 3.466], [3.484, 4.186, 6.645], [8.895, 0.348, 7.443], [7.515, 3.545, 7.005], [10.162, 9.938, 2.375], [0.802, 8.402, 7.983], [1.735, 2.981, 9.334], [2.585, 6.364, 0.263], [5.39, 9.905, 1.598], [9.099, 2.993, 0.484], [9.589, 5.957, 6.296], [4.315, 9.798, 7.426], [4.272, 4.544, 9.362], [10.709, 10.647, 10.708], [0.851, 0.414, 7.95], [4.533, 10.705, 4.379], [10.585, 1.774, 2.37], [7.653, 0.698, 10.546], [8.602, 8.62, 9.282], [5.514, 9.028, 9.737], [6.718, 3.312, 9.696], [8.052, 0.957, 2.637], [2.297, 9.209, 5.154], [5.589, 3.359, 4.518], [1.283, 5.567, 8.593], [7.936, 8.433, 1.24], [6.028, 3.908, 1.535], [8.361, 4.002, 3.655], [0.224, 7.763, 0.377], [6.839, 0.912, 5.148], [6.889, 8.568, 6.445], [3.074, 1.156, 6.485], [6.922, 9.152, 3.654], [6.746, 5.687, 5.782], [2.133, 7.937, 2.562], [4.472, 7.058, 5.97], [8.023, 5.735, 0.737], [3.512, 7.373, 8.671], [2.8, 9.434, 0.117], [5.867, 1.423, 7.838]], "Sn": [[9.33, 1.02, 0.909], [3.984, 7.824, 10.557], [8.833, 8.497, 3.06], [1.059, 9.405, 1.341], [3.069, 7.526, 4.416], [2.577, 4.384, 10.439], [9.837, 0.654, 3.888], [4.403, 3.496, 2.874], [2.044, 4.278, 5.041], [3.827, 0.267, 1.116], [6.314, 7.485, 4.87], [7.408, 2.868, 5.147], [7.966, 5.503, 7.424], [6.164, 0.192, 3.283], [10.48, 1.671, 6.817], [8.03, 4.08, 1.723]], "Zn": [[7.308, 9.508, 10.442], [4.944, 4.973, 5.602], [3.172, 5.677, 7.819], [4.973, 0.599, 6.214], [1.186, 3.118, 2.251], [4.988, 0.029, 8.939], [6.163, 2.03, 0.317], [2.413, 2.554, 7.593], [1.23, 7.254, 9.545], [6.092, 8.031, 1.958], [8.964, 7.176, 10.52], [5.122, 3.015, 8.54], [0.483, 6.669, 7.007], [7.79, 1.981, 8.474], [7.921, 10.138, 6.113]]}}, "structure_relaxed_by_dft": {"cubic_cell_side_angstrom": 10.744, "positions_angstrom": {"In": [[6.218, 5.258, 10.318], [2.24, 9.842, 7.118], [10.499, 4.083, 9.463], [10.118, 9.875, 8.74], [9.587, 5.611, 4.278], [1.027, 6.257, 1.859], [2.558, 0.564, 4.414], [5.361, 7.982, 7.764]], "O": [[9.161, 5.633, 9.021], [3.049, 3.415, 1.364], [4.425, 1.28, 10.279], [5.062, 1.621, 2.19], [3.596, 5.141, 3.896], [9.221, 9.661, 4.728], [7.857, 6.823, 3.737], [0.903, 3.309, 6.416], [0.614, 0.707, 5.146], [0.67, 4.647, 3.483], [9.659, 2.57, 8.425], [0.694, 4.524, 0.638], [2.187, 0.179, 2.234], [10.286, 7.105, 3.035], [2.675, 2.657, 3.845], [6.444, 6.28, 8.494], [9.251, 2.115, 5.206], [1.732, 6.289, 5.498], [5.316, 6.738, 0.719], [4.857, 7.537, 3.458], [3.463, 4.179, 6.618], [8.891, 0.345, 7.43], [7.51, 3.542, 7.004], [10.142, 9.928, 2.362], [0.8, 8.401, 7.957], [1.742, 2.964, 9.329], [2.595, 6.348, 0.287], [5.377, 9.892, 1.595], [9.089, 2.989, 0.486], [9.564, 5.978, 6.283], [4.304, 9.776, 7.415], [4.264, 4.549, 9.339], [10.714, 10.656, 10.692], [0.865, 0.43, 7.95], [4.521, 10.664, 4.364], [10.572, 1.77, 2.372], [7.641, 0.69, 10.534], [8.607, 8.619, 9.264], [5.508, 9.005, 9.727], [6.711, 3.304, 9.698], [8.038, 0.959, 2.639], [2.284, 9.199, 5.14], [5.576, 3.351, 4.509], [1.286, 5.559, 8.585], [7.938, 8.428, 1.237], [6.015, 3.92, 1.55], [8.345, 3.996, 3.656], [0.234, 7.76, 0.365], [6.823, 0.908, 5.145], [6.879, 8.542, 6.44], [3.087, 1.152, 6.466], [6.917, 9.14, 3.657], [6.733, 5.677, 5.771], [2.125, 7.943, 2.556], [4.447, 7.042, 5.969], [8.022, 5.735, 0.737], [3.484, 7.369, 8.676], [2.798, 9.43, 0.121], [5.87, 1.415, 7.831]], "Sn": [[9.317, 1.018, 0.912], [3.978, 7.815, 10.559], [8.825, 8.488, 3.057], [1.057, 9.401, 1.336], [3.056, 7.517, 4.406], [2.577, 4.377, 10.428], [9.826, 0.653, 3.887], [4.392, 3.498, 2.87], [2.025, 4.27, 5.029], [3.818, 0.28, 1.116], [6.301, 7.469, 4.858], [7.396, 2.866, 5.146], [7.955, 5.497, 7.417], [6.156, 0.191, 3.281], [10.462, 1.67, 6.812], [8.019, 4.079, 1.726]], "Zn": [[7.298, 9.484, 10.423], [4.936, 4.955, 5.6], [3.163, 5.666, 7.803], [4.982, 0.591, 6.203], [1.19, 3.099, 2.235], [4.985, 0.026, 8.925], [6.161, 2.018, 0.332], [2.419, 2.536, 7.588], [1.254, 7.26, 9.518], [6.095, 8.017, 1.951], [8.977, 7.175, 10.507], [5.112, 3.0, 8.549], [0.475, 6.679, 6.993], [7.782, 1.966, 8.478], [7.911, 10.108, 6.117]]}}, "run_times": ["r²SCAN response to a field in our DFT code, 4 runs (98 to 100 atoms): 26 to 32 s each on one H100."]}